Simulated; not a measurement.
{"formula": "Cu2C3S3", "space_group": "P-1", "property": "orbital make-up of the electronic states", "method": {"name": "r²SCAN, with Löwdin's projections of the states", "program": "our DFT code", "known_error": "In our tests on 61 crystals, our DFT code and VASP agreed within 0.05 eV on a centre and 1 point on a share nine times in ten, but another choice of orbitals often changes a share by 10 to 60% of itself, and typically moves a centre by 0.1 eV, or by 0.3 for an early metal's d and 0.7 for a metal's p."}, "notes": ["Our DFT code projects the states on free atoms' orbitals, made orthogonal by Löwdin's method, and our own script averages over energy, so counts and shares are approximate.", "A shell's centre is the mean energy of the middle 80% of its filled states, over all its element's atoms, and its marks are the means around their 10% and 90% points. Its count includes its share of the bonds, so a formally empty shell has one too.", "Energies are from the Fermi level, and states are counted down to −12 eV, or −17 for C 2p and S 3p. A shell may have gaps between its marks, so its centre is a mean and needn't be a level. Weight in a distant band can pull a mark far out, and the centre too.", "Densities of states are of both spins, and are converged to about 5%, except beside narrow peaks and in dips. Those at the Fermi level are averaged over about 0.1 eV, so beside a steep edge they take in its tail.", "The rest of the states lies in shells that aren't named, such as most elements' outer s, or in no orbital, as between the atoms. Most metals' empty p shells aren't projected on, so their neighbours' counts and shares take in part of that weight.", "The remaining notes are on the crystal's structure and ground state.", "r²SCAN puts Cu's and Ag's filled d levels too high, so such a compound's gap is typically 0.6 to 1.1 eV too narrow, and can close."], "structure": {"cell": {"a": 3.879, "b": 8.238, "c": 8.32, "alpha": 63.41, "beta": 83.71, "gamma": 83.51}, "sites": [["Cu", "1a", 0, 0, 0], ["Cu", "1f", 0.5, 0, 0.5], ["Cu", "2i", 0.2029, 0.6294, 0.476], ["C", "2i", 0.3063, 0.5927, 0.0901], ["C", "2i", 0.3807, 0.6832, 0.9039], ["C", "2i", 0.4291, 0.4109, 0.1848], ["S", "2i", 0.0438, 0.7063, 0.1982], ["S", "2i", 0.2357, 0.9118, 0.7845], ["S", "2i", 0.3566, 0.2993, 0.4208]], "relaxed_in": "r²SCAN", "starting_structure": "a calculated one from the Open Quantum Materials Database"}, "values": {"filled_shells": {"Cu 3d": {"electrons_per_atom": 9.7, "centre_eV": -2.68, "lower_mark_eV": -4.5, "upper_mark_eV": -1.4}, "C 2p": {"electrons_per_atom": 3.0, "centre_eV": null, "lower_mark_eV": null, "upper_mark_eV": -1.9}, "S 3p": {"electrons_per_atom": 4.4, "centre_eV": -4.34, "lower_mark_eV": -7.6, "upper_mark_eV": -1.0}}, "states_at_the_fermi_level_per_eV_per_atom": 0.14, "mean_states_per_eV_per_atom_in_ranges_from_the_fermi_level": {"−1.5 to 0 eV": 0.44, "−0.3 to 0 eV": 0.21, "0 to 0.3 eV": 0.15, "0 to 1.5 eV": 0.083}, "shares_at_the_fermi_level_percent": {"S 3p": 50, "Cu 3d": 33, "C 2p": 11, "the rest": 6}, "states_at_the_fermi_level_per_eV_per_atom_of_its_element": {"Cu 3d": 0.18, "C 2p": 0.039, "S 3p": 0.18}}, "ground_state": {"method": "r²SCAN", "program": "our DFT code", "energy_above_hull_meV_per_atom": 176, "magnetic_order": "none"}, "notes_on_the_results": {"notes": ["Part of C 2p lies far down, among the s bands, which pull its lower mark down to −14.0 eV, and can pull its centre too, which comes out at −7.02 eV, so neither is given as a value.", "Within 1.5 eV of the Fermi level the density of states, per eV and atom and averaged over about 0.1 eV, is highest (0.71) at the lower end of that range. Within 1.5 eV of the Fermi level it is lowest (0.000) at the upper end of that range."]}, "run_times": {"this_property": ["Our DFT code, r²SCAN single point with density of states (16 atoms, 225 k-points, 1,377-point k-mesh for the density of states): 1.9 min on 16 vCPUs (AMD EPYC)."]}}